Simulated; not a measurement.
{"material": "amorphous Si₅₅Al₃₄Mg₁₁ oxide", "family": "silicate glasses and oxynitrides", "design": {"base": "Si", "second": "Al", "second_percent": 34, "third": "Mg", "third_percent": 11, "fourth": null, "fourth_percent": 0, "nitrogen": 0}, "nominal_atomic_percent": {"Al": 12.5, "Mg": 4.04, "O": 63.24, "Si": 20.22}, "method": "The learned potential PET-MAD-S 1.6 cooled 6 melts of about 99 atoms (starting temperature 4000 to 4200 K) at 88 to 93 K/ps, with its pressure corrected to DFT's, to 45% of their starting temperature, and then to 300 K in a few ps. r²SCAN+rVV10 then relaxed each glass's atoms and volume at 0 K. Springs kept the hot anions from pairing. So fast a quench leaves more disorder than a real glass has, and the composition may really crystallise or unmix. VASP then calculated the cells in r²SCAN+rVV10 at one k-point, without spin. A cell counts as relaxed if no force is over 0.15 eV/Å. A learned potential proposes how the ions follow a strain or a field, and directions in which it slides are pinned. That can leave one cell's modulus a fifth too high. The moduli are Voigt's averages, an upper bound. Neighbours are counted within 1.32 times the cation's usual distance to its three nearest anions, and their means are over the cations. The mean bond length averages each kind of bond's median. The formation energy is from the elements' crystals and molecules, whose runs had their own cutoff and k-meshes, with no correction. The electrons' responses are plain r²SCAN's. The spectrum is of independent electrons on a finer mesh, with the empty bands raised by HSE06's shift. Tauc's line is fitted where α is 30,000 to 200,000 per cm, and no gap is given where it ends well below the cells' lowest transitions. The index is at 633 nm, from ε∞ in a finite field, with that spectrum's dispersion.", "check_against_measurements": {"summary": "Against measurements on dense films and bulk glasses of oxides and oxynitrides, this method's mean error, and its root-mean-square error in a change, were: density 1% low and 5% (45 cases); Young's modulus 18% low and 21% (29 cases); index 1% high and 3% (34 cases); dielectric constant κ 3% low and 37% (76 cases); Tauc gap 13% low and 23% (31 cases, and 1 with no value). Over amorphous materials of all sorts, they were 1% high and 2% for 50 bond lengths, and 1% high and 13% for 53 coordination numbers. No formation energy or thermal conductivity was compared.", "properties": {"density": {"bar": "met", "least_change_taken_as_resolved": "12%"}, "Young's modulus": {"bar": "missed, with an error in a change of 21% (23% among films), against a bar of 11% and 64% for predicting no change", "least_change_taken_as_resolved": "26%"}, "refractive index": {"bar": "missed, with an error in a change of 4.1% among films, against a bar of 3.5% and 19% for predicting no change", "least_change_taken_as_resolved": "7%"}, "dielectric constant κ": {"bar": "missed, with an error in a change of 37% (45% among films), against a bar of 15% and 90% for predicting no change", "least_change_taken_as_resolved": "57%"}, "Tauc gap": {"bar": "missed, with an error in a change of 23%, against a bar of 9% and 39% for predicting no change", "least_change_taken_as_resolved": "26%"}, "mean bond length": {"bar": "missed, with an error in a change of 2.7% among films, against a bar of 2% and 22% for predicting no change", "least_change_taken_as_resolved": "4%"}, "mean coordination number": {"bar": "missed, with an error in a change of 13% (15% among films), against a bar of 10% and 69% for predicting no change", "least_change_taken_as_resolved": "17%"}}}, "density_g_per_cm3": {"mean": 2.558, "standard_error": 0.038, "cells": 6}, "youngs_modulus_gpa": {"mean": 85.537, "standard_error": 2.916, "cells": 6}, "refractive_index": {"mean": 1.542, "standard_error": 0.013, "cells": 4}, "static_dielectric_constant": {"mean": 5.641, "standard_error": 0.101, "cells": 4}, "tauc_gap_ev": {"mean": 6.42, "standard_error": 0.052, "cells": 4}, "mean_coordination": {"mean": 4.188, "standard_error": 0.021, "cells": 6}, "mean_bond_length_angstrom": {"mean": 1.731, "standard_error": 0.002, "cells": 6}, "formation_energy_ev_per_atom": {"mean": -3.029, "standard_error": 0.003, "cells": 6}, "reuss_lower_bound_on_youngs_modulus_gpa": 76.23, "neighbours": {"Al": {"O": {"number": 4.284, "median_distance_angstrom": 1.781}}, "Mg": {"O": {"number": 4.75, "median_distance_angstrom": 2.048}}, "O": {"Al": {"number": 0.845, "median_distance_angstrom": 1.781}, "Mg": {"number": 0.304, "median_distance_angstrom": 2.048}, "Si": {"number": 1.285, "median_distance_angstrom": 1.623}}, "Si": {"O": {"number": 4.017, "median_distance_angstrom": 1.623}}}, "spectrum": {"note": "Near and below the gap it includes the defect states that so fast a quench leaves.", "photon_energy_ev": [5.4, 5.9, 6.4, 6.9, 7.4, 7.9, 8.4, 8.9, 9.4], "epsilon_2": [0.001, 0.006, 0.022, 0.065, 0.142, 0.285, 0.465, 0.69, 0.856]}, "notes_on_the_results": {"remarks": ["HSE06's highest filled and lowest empty levels at Γ, which may be a defect's, lie 5.82, 5.67, 5.22, 5.46 eV apart in the cells. It puts the six levels on each side of the gap 1.14 eV further apart, on average, than r²SCAN does.", "Tauc's line is fitted to the cells' mean r²SCAN spectrum of independent electrons, raised by that much, where α is 30,000 to 200,000 cm⁻¹. α first reaches 10,000 cm⁻¹ at 6.75 eV and 100,000 cm⁻¹ at 8.30 eV.", "The cells' own indices are 1.553, 1.508, 1.567, 1.541, and those cells' mean density is 2.554 g/cm³."]}, "run_times": ["melt and quench on the learned potential PET-MAD-S 1.6 (with VASP's single points, to correct its pressure), 6 runs (98 to 103 atoms): 3,724 to 5,582 s each on 4 vCPUs (AMD EPYC, Intel Xeon).", "r²SCAN+rVV10 relaxation in VASP, 6 runs (98 to 103 atoms): 219 to 422 s each on 16 vCPUs (AMD EPYC, Intel Xeon).", "r²SCAN response to a field in VASP, 4 runs (98 to 103 atoms): 1,056 to 1,405 s each on 16 vCPUs (AMD EPYC).", "r²SCAN+rVV10 force constants in VASP, 4 runs (98 to 103 atoms): 372 to 753 s each on 16 vCPUs (AMD EPYC, Intel Xeon).", "r²SCAN+rVV10 elastic constants in VASP, 6 runs (98 to 103 atoms): 585 to 1,108 s each on 16 vCPUs (AMD EPYC, Intel Xeon).", "HSE06 levels in VASP, 4 runs (98 to 103 atoms): 135 to 177 s each on 16 vCPUs (AMD EPYC).", "r²SCAN optical spectrum in VASP, 4 runs (98 to 103 atoms): 294 to 522 s each on 16 vCPUs (AMD EPYC, Intel Xeon).", "r²SCAN response to a field in VASP (again, by damped steps, as the Born charges had missed their sum rule) (98 atoms): 873 s on 16 vCPUs (Intel Xeon)."]}